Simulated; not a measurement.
{"formula": "SrCo3(PO4)3", "space_group": "Imma", "property": "Bader charges", "method": {"name": "r²SCAN+U (U = 2.3 eV on Co), with Bader's analysis of the density", "program": "our DFT code", "known_error": "In our tests on over 100 crystals, our DFT code's and VASP's mean charges of an element differed by 0.01 e in the median, and by about 0.3 e at most, in perchlorates, where our DFT code's match a calculation with all the electrons."}, "notes": ["Sites are numbered by element in the order of the structure's list, and are given only where an element's atoms differ by 0.05 e or more.", "A Bader charge is not an oxidation state: in a salt it's usually smaller, and in an alloy it also counts how the atoms share the space.", "Our own script averages the atoms' charges, and gives any maximum of the density on a bond between two like atoms of a non-metal or metalloid to those atoms.", "The remaining notes are on the crystal's structure and ground state.", "In our tests on oxides, the gap in r²SCAN with a U missed measured ones by 0.5 eV on average, and was about as often too wide as too narrow.", "r²SCAN+U can choose the wrong magnetic order, or give one to a crystal that really has none."], "structure": {"cell": {"a": 10.361, "b": 13.278, "c": 6.549}, "sites": [["Sr", "4e", 0, 0.25, 0.4054], ["Co", "4a", 0, 0, 0], ["Co", "8g", 0.25, 0.6328, 0.25], ["P", "4e", 0, 0.25, 0.914], ["P", "8g", 0.25, 0.072, 0.25], ["O", "8h", 0, 0.1564, 0.0501], ["O", "8i", 0.1177, 0.25, 0.7676], ["O", "16j", 0.1385, 0.0052, 0.798], ["O", "16j", 0.209, 0.1354, 0.4322]], "relaxed_in": "r²SCAN+U (U = 2.3 eV on Co)", "starting_structure": "a guess, made by putting other elements into another crystal's structure, and relaxing or resizing it with learned potentials"}, "values": {"mean_charges_e": {"Sr": 1.72, "Co": 1.6, "P": 3.86, "O": -1.51}, "charges_of_unlike_sites_e": {"Co1": 1.84, "Co2": 1.48, "O1": -1.53, "O2": -1.53, "O3": -1.45, "O4": -1.54}, "mean_basin_volumes_Å3": {"Sr": 17.8, "Co": 8.7, "P": 2.8, "O": 14.2}}, "ground_state": {"method": "r²SCAN+U", "program": "our DFT code", "energy_above_hull_meV_per_atom": 0, "magnetic_order": "antiferromagnetic", "kind_of_order_is_decided_in_this_method": false}, "run_times": {"this_property": ["Our DFT code, r²SCAN+U single point with Bader charges (76 atoms, 48 k-points, spin-polarised): 3.6 min on 16 vCPUs (AMD EPYC)."]}}